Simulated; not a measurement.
{"formula": "Li2Mg3GeSi", "space_group": "R3m", "property": "band gap", "method": {"name": "HSE06, without phonons or spin–orbit coupling, but for the values that name the coupling", "program": "dft", "known_error": "In our tests on 27 semiconductors to which it gave under 1 eV, HSE06 missed the measured gap by 0.2 eV on average."}, "notes": ["HSE06's band edges were sought on its k-mesh, at points where the ground state's bands lie at or near their edges, and where its own levels pointed to a narrower gap. So a place that symmetry doesn't fix is usually taken from those bands, and is only rough.", "Coordinates of k are in the reciprocal axes of the conventional cell."], "structure": {"cell": {"a": 4.494, "c": 22.138}, "sites": [["Li", "3a", 0, 0, 0], ["Li", "3a", 0, 0, 0.3774], ["Mg", "3a", 0, 0, 0.1195], ["Mg", "3a", 0, 0, 0.6167], ["Mg", "3a", 0, 0, 0.8622], ["Ge", "3a", 0, 0, 0.2453], ["Si", "3a", 0, 0, 0.7397]], "relaxed_in": "r²SCAN", "starting_structure": "a calculated one, made by putting other elements into a structure from the Materials Project or the Crystallography Open Database and relaxing it with the learned potential PET-OMat"}, "values": {"band_gap_eV": 0.37, "gap_type": "indirect", "valence_top_at": "near k = (0, 0.04, 0.4)", "conduction_bottom_at": "zone-boundary point k = (0, 0.5, 1)", "least_direct_gap_eV": 1.13, "least_direct_gap_at": "zone-boundary point k = (0, 0.5, 1)", "band_gap_with_spin_orbit_eV": 0.34}, "ground_state": {"method": "r²SCAN", "program": "dft", "energy_above_hull_meV_per_atom": 13, "band_gap_eV": 0.25, "magnetic_order": "none"}, "notes_on_the_results": {"notes": ["The gap with spin–orbit coupling is HSE06's, less the 0.03 eV that the coupling takes from the gap in r²SCAN on this structure."]}, "run_times": {"this_property": ["HSE06 single point with band energies (7 atoms, 108 k-points, bands at 3 k-points): 91 s on 16 vCPUs (Intel Xeon).", "r²SCAN+SOC single point with band energies (7 atoms, 108 k-points, with a search for the band edges over many further k-points): 8 s on 16 vCPUs (Intel Xeon).", "Together these used 26 vCPU-minutes.", "Of these, the runs added for a study of the band edges with spin–orbit coupling (methods run: r²SCAN+SOC) used 2.1 vCPU-minutes.", "A calculation may also rest on runs that weren't added for it."]}}